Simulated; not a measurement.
{"formula": "Ta4CuGaC2", "space_group": "P-6m2", "property": "relaxed structure and formation energy", "method": {"name": "r²SCAN", "program": "dft", "known_error": "On alloys and other crystals with few anions or none in our tests, it missed measured formation enthalpies by 0.05 eV per atom and volumes by 1.5% on average. Its competing phases and elements may have used any of our builds. Put on one zero, their energies agreed within 0.13 meV per atom in nine of ten, but about one magnetic run in fifty ended in another state."}, "notes": ["A learned potential took the relaxation's first steps, and DFT finished it. No distortion of lower symmetry was looked for, except any that an order of spins or orbitals brings, so the crystal may be unstable against one.", "The values with spin–orbit coupling rest on a further run, with no atom moved. All the others leave it out.", "The hull is built from a list of measured and predicted phases of these elements, in the same method. Most of those were relaxed by a learned potential and then loosely by DFT, which in a few left the potential's cell as it was.", "In our tests the cohesive energies of 22 transition metals missed by 0.4 eV per atom on average, and a compound carries its elements' errors in proportion.", "The states at the Fermi level are averaged over about 0.1 eV.", "A label such as Ta1 counts that element's sites, in the structure's order.", "Our list of phases has no other structure of this formula, so none was compared."], "structure": {"cell": {"a": 3.112, "c": 13.302}, "sites": [["Ta", "2g", 0, 0, 0.3375], ["Ta", "2h", "1/3", "2/3", 0.1538], ["Cu", "1a", 0, 0, 0], ["Ga", "1d", "1/3", "2/3", 0.5], ["C", "2i", "2/3", "1/3", 0.2441]], "relaxed_in": "r²SCAN", "before_relaxation": {"source": "a calculated one from the Open Quantum Materials Database", "space_group": "P-6m2", "cell": {"a": 3.123, "c": 13.454}, "sites": [["Ta", "2g", 0, 0, 0.3373], ["Ta", "2h", "1/3", "2/3", 0.1552], ["Cu", "1a", 0, 0, 0], ["Ga", "1d", "1/3", "2/3", 0.5], ["C", "2i", "2/3", "1/3", 0.245]]}}, "values": {"formation_energy_eV_per_atom": -0.445, "energy_above_hull_meV_per_atom": 114, "cohesive_energy_eV_per_atom": 7.17, "band_gap_eV": 0.0, "states_at_fermi_level_per_eV_per_atom": 0.4, "unenhanced_sommerfeld_coefficient_mJ_per_K2_per_mol_of_atoms": 0.95, "density_g_per_cm3": 13.12, "volume_Å3_per_atom": 13.94, "magnetic_order": "none", "formation_energy_with_spin_orbit_eV_per_atom": -0.45, "band_gap_with_spin_orbit_eV": 0.0, "states_at_fermi_level_with_spin_orbit_per_eV_per_atom": 0.4, "dimensions_of_bonding": 3, "is_polar": false, "nearest_neighbours_Å": {"Ta–C": 2.16, "Ta–Cu": 2.72, "Ta–Ga": 2.81}, "neighbours": {"Ta1": "3 C at 2.18 Å, 3 Ga at 2.81 Å and 9 Ta (3 at 3.03 and 6 at 3.11 Å)", "Ta2": "3 C at 2.16 Å, 3 Cu at 2.72 Å and 9 Ta (3 at 3.03 and 6 at 3.11 Å)", "Cu": "6 Ta at 2.72 Å and 6 Cu at 3.11 Å [anticuboctahedron]", "Ga": "6 Ta at 2.81 Å and 6 Ga at 3.11 Å [anticuboctahedron]", "C": "6 Ta (3 at 2.16 and 3 at 2.18 Å) [CTa₆ octahedron]"}, "lowest_mixture_of_other_formulas": [{"formula": "Ta2C", "space_group": "P-3m1", "share_of_atoms": 0.542, "formation_energy_eV_per_atom": -0.698, "structure_is_from": "the Materials Project"}, {"formula": "Ta2GaC", "space_group": "P6_3/mmc", "share_of_atoms": 0.278, "formation_energy_eV_per_atom": -0.577, "structure_is_from": "the Materials Project"}, {"formula": "Cu9Ga4", "space_group": "P-43m", "share_of_atoms": 0.181, "formation_energy_eV_per_atom": -0.118, "structure_is_from": "the Materials Project"}], "energy_above_that_mixture_meV_per_atom": 114}, "notes_on_the_results": {"notes": ["Through its 3 C, each Ta shares edges with 3 Ta, and corners with 9 Ta (Ta–C–Ta 91 to 179°). That count leaves out Cu and Ga.", "The formation energy is relative to bcc Ta, fcc Cu, α-Ga and graphite.", "No lower state came from starting with parallel or opposed spins."]}, "run_times": {"relaxation_and_ground_state": ["The learned potential PET-MAD, first guess at the structure, which DFT may not use (8 atoms): 17 s on 4 vCPUs (Intel Xeon).", "r²SCAN single point, 10 runs: from 6 s (8 atoms, 363 k-points, light settings) to 30 s (16 atoms, 242 k-points, spin-polarised, light settings) on 4 vCPUs, summing to 2.0 min.", "r²SCAN single point, 2 runs (16 atoms, 288 k-points, spin-polarised, light settings): 17 to 26 s each on 16 vCPUs.", "r²SCAN relaxation (8 atoms, 432 k-points, 5 steps): 16 s on 4 vCPUs (AMD EPYC).", "r²SCAN single point with band energies (8 atoms, 507 k-points, bands at 164 k-points): 20 s on 4 vCPUs (Intel Xeon).", "r²SCAN single point with density of states (8 atoms, 243 k-points, 1,944-point k-mesh for the density of states): 15 s on 4 vCPUs (Intel Xeon).", "r²SCAN+SOC single point with density of states (8 atoms, 243 k-points, 1,944-point k-mesh for the density of states): 15 s on 16 vCPUs (AMD EPYC).", "Together these used 28 vCPU-minutes."]}}